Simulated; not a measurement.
{"formula": "Ce2GaNbN5", "space_group": "Cmc2_1", "property": "band gap", "method": {"name": "HSE06, without phonons or spin–orbit coupling", "program": "dft", "known_error": "We have no test on such magnets, and in our tests on 44 magnetic insulators of 3d metals HSE06 missed the measured gap by 0.7 eV on average."}, "notes": ["Whether the gap is direct is judged in the zone of the magnetic cell, which is 4 times as large as the crystal's primitive cell and folds its bands.", "The remaining notes are on the crystal's structure and ground state.", "r²SCAN leaves the 4f electron of trivalent Ce at the Fermi level, which can make an insulator a metal. A partly filled 4f shell has several states in r²SCAN, and a calculation can end in one that is up to 0.1 eV per atom above the lowest."], "caution": "Some of these results are doubtful; see the notes after them.", "structure": {"cell": {"a": 3.267, "b": 13.656, "c": 10.175}, "sites": [["Ce", "4a", 0, 0.1185, 0], ["Ce", "4a", 0, 0.1314, 0.4203], ["Ga", "4a", 0, 0.4877, 0.2264], ["Nb", "4a", 0, 0.2187, 0.7017], ["N", "4a", 0, 0.0596, 0.6558], ["N", "4a", 0, 0.2846, 0.0598], ["N", "4a", 0, 0.2971, 0.3392], ["N", "4a", 0, 0.3626, 0.6966], ["N", "4a", 0, 0.4974, 0.9178]], "relaxed_in": "r²SCAN", "starting_structure": "a calculated one from the Alexandria database"}, "values": {"band_gap_eV": 0.3, "gap_type": "direct", "least_direct_gap_eV": 0.3, "sizes_of_the_largest_moments_within_atomic_spheres_μB": {"Ce": 0.73}}, "ground_state": {"method": "r²SCAN", "program": "dft", "energy_above_hull_meV_per_atom": 71, "band_gap_eV": 0.0, "magnetic_order": "antiferromagnetic", "kind_of_order_is_decided_in_this_method": false}, "notes_on_the_results": {"notes": ["HSE06's state is the lower of two that were found with the d or f orbitals filled differently, by 4 meV per atom.", "The remaining notes are on the crystal's structure and ground state.", "The magnetic order is undecided, since the lowest states are too close to rank with confidence. DFT often gives a metal weak moments that the real one lacks, so this one's may not be real.", "The pattern of the opposed spins is in doubt, since the order that was lowest in rougher runs seems to lack a change of structure by which the ground state gained."]}, "run_times": {"this_property": ["HSE06 single point with band energies, 3 runs (72 atoms, 4 k-points, spin-polarised): from 2.2 h (bands at 10 k-points) to 3.2 h (bands at 7 k-points) on 32 vCPUs (Intel Xeon), summing to 8.4 h.", "PBEsol+U single point (72 atoms, 4 k-points, spin-polarised): 19 min on 16 vCPUs (Intel Xeon).", "PBEsol+U single point (72 atoms, 4 k-points, spin-polarised): 15 min on 4 vCPUs (Intel Xeon).", "PBEsol+U search for the lowest filling of the orbitals (72 atoms, 4 k-points, spin-polarised, light settings): 54 min on 16 vCPUs (Intel Xeon).", "Together these used 289 vCPU-hours."]}}